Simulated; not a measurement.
{"formula": "Y3MgIr3Zn2", "space_group": "Amm2", "property": "plasma frequency and Fermi velocity", "method": {"name": "r²SCAN", "program": "The DFT code and BoltzTraP2 26.3.1", "known_error": "In our tests on 28 metals, its plasma frequencies missed the measured ones by 13% in the median and were mostly too high, most of all in the magnets Fe and FeSn, at 1.7 and 2.6 times the measured."}, "notes": ["BoltzTraP2 interpolated the bands from 198 irreducible k-points. The sums over the Fermi surface are at 300 K, without spin–orbit coupling. The plasma frequency is Drude's, unscreened. All electrons are taken to have one mean free path λ, which isn't calculated. Correlations that make electrons heavier are left out."], "values": {"plasma_frequency_eV": 3.47, "rms_fermi_velocity_1e5_m_per_s": 4.47, "resistivity_times_mean_free_path_1e-16_ohm_m2": 20.2, "lowest_plasma_frequency_eV": 3.3, "highest_plasma_frequency_eV": 3.58, "resistivity_times_mean_free_path_along_best_axis_1e-16_ohm_m2": 17.3, "resistivity_times_mean_free_path_along_worst_axis_1e-16_ohm_m2": 24.0}, "structure": {"cell": {"a": 3.977, "b": 12.317, "c": 7.119}, "sites": [["Y", "2a", 0, 0, 0], ["Y", "4d", 0, 0.2087, 0.396], ["Mg", "2b", 0.5, 0, 0.3606], ["Ir", "2a", 0, 0, 0.6085], ["Ir", "4e", 0.5, 0.1671, 0.1], ["Zn", "4e", 0.5, 0.1233, 0.7188]], "relaxed_in": "r²SCAN", "starting_structure": "a calculated one from the Open Quantum Materials Database"}, "ground_state": {"method": "r²SCAN", "program": "dft", "energy_above_hull_meV_per_atom": 13, "magnetic_order": "none"}, "notes_on_the_results": {"notes": ["The plasma frequency is 3.58 eV along a, 3.54 along c and 3.30 along b, with a root mean square of 3.47. On their own k-mesh, these sums have 0.45 states per eV and atom at the Fermi level.", "The resistivity times λ is 17.3 × 10⁻¹⁶ Ω m² along a, 20.3 along c and 24.0 along b, with a harmonic mean of 20.2."]}, "run_times": {"this_property": ["r²SCAN single point with band energies (9 atoms, 240 k-points, bands at 80 k-points): 35 s on 4 vCPUs (AMD EPYC).", "r²SCAN single point with band energies, 2 runs (9 atoms, 240 k-points): 14 s (bands at 198 k-points) and 18 s (bands at 320 k-points) on 16 vCPUs (AMD EPYC).", "BoltzTraP2, band interpolation and Boltzmann transport, 2 runs (9 atoms, 5 bands): 4 s (80 irreducible k-points) and 4 s (198 irreducible k-points) on 4 vCPUs (AMD EPYC).", "Together these used 11 vCPU-minutes."]}}